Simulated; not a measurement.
{"material": "amorphous In₆₂Al₃₈ oxide", "nominal_atomic_percent": {"Al": 15.2, "In": 24.8, "O": 60.0}, "how_its_cells_were_made": "The learned potential PET-MAD-S 1.6 cooled 6 melts of about 100 atoms (starting temperature 3400 to 3900 K) at 74 to 85 K/ps, with its pressure corrected to DFT's, to 45% of their starting temperature, and then to 300 K in a few ps. VASP, in r²SCAN+rVV10 without spin, then relaxed each glass's atoms and volume at 0 K. Springs kept the hot anions from pairing. So fast a quench leaves more disorder than a real glass has, and the composition may really crystallise or unmix.", "cell": "Number 5 of 6. One cell's values scatter about the glass's.", "atoms_in_the_cell": {"Al": 15, "In": 25, "O": 60}, "structure": {"method": "A learned potential's quench, last relaxed in r²SCAN+rVV10 by our DFT code.", "cubic_cell_side_angstrom": 10.789, "positions_angstrom": {"Al": [[7.49, 3.8, 6.27], [8.12, 6.44, 10.12], [5.27, 7.3, 9.32], [1.32, 5.71, 9.41], [8.62, 0.99, 6.91], [7.24, 9.33, 5.15], [2.4, 4.88, 1.05], [2.15, 2.44, 2.31], [9.35, 3.84, 8.84], [0.04, 0.6, 0.44], [5.11, 9.82, 2.73], [8.48, 0.87, 9.65], [4.77, 7.14, 6.19], [0.21, 4.68, 3.28], [6.24, 9.89, 7.57]], "In": [[0.61, 4.64, 6.67], [10.34, 8.15, 4.75], [6.92, 1.31, 3.91], [5.24, 2.38, 1.42], [5.15, 7.01, 1.41], [8.53, 6.47, 6.66], [2.57, 7.42, 3.46], [2.03, 2.32, 5.18], [9.85, 8.74, 9.13], [0.01, 7.25, 1.41], [6.22, 2.61, 8.9], [1.64, 10.28, 2.55], [8.61, 3.35, 1.16], [1.61, 7.79, 7.16], [2.36, 2.66, 9.98], [3.77, 10.05, 5.29], [8.01, 6.16, 3.45], [5.95, 10.17, 10.64], [2.36, 8.97, 10.24], [3.97, 4.57, 7.44], [3.47, 0.52, 8.29], [9.95, 1.02, 3.87], [4.69, 4.6, 3.67], [8.45, 9.46, 1.84], [0.63, 0.06, 7.37]], "O": [[6.07, 3.91, 7.33], [3.56, 10.66, 3.24], [9.42, 0.01, 8.38], [1.29, 9.05, 4.21], [9.33, 7.8, 2.81], [6.39, 6.46, 10.4], [3.89, 10.6, 10.31], [3.25, 3.0, 3.67], [8.11, 10.36, 0.02], [1.59, 1.32, 0.94], [0.25, 4.33, 8.8], [5.98, 8.85, 8.96], [3.26, 8.0, 5.7], [2.73, 4.7, 10.02], [8.47, 2.3, 8.44], [10.68, 8.96, 6.83], [5.79, 0.46, 1.79], [4.89, 0.0, 6.92], [7.5, 5.21, 5.22], [8.67, 4.73, 10.21], [8.47, 7.2, 8.53], [4.42, 8.18, 3.07], [6.0, 8.41, 6.21], [8.57, 2.09, 2.81], [3.98, 7.59, 10.49], [10.15, 1.09, 5.97], [0.77, 6.36, 3.39], [0.36, 3.77, 4.78], [2.35, 0.53, 6.16], [6.7, 0.56, 8.91], [1.17, 1.4, 3.49], [10.33, 10.61, 2.01], [7.65, 2.11, 5.78], [6.79, 2.76, 0.13], [2.36, 3.44, 6.82], [5.96, 3.01, 3.25], [1.03, 5.85, 0.41], [4.15, 2.55, 8.82], [2.13, 5.85, 7.7], [4.42, 5.57, 5.44], [3.46, 5.74, 2.2], [9.39, 4.88, 2.48], [0.81, 7.46, 9.2], [1.19, 3.89, 2.04], [0.37, 9.93, 10.31], [9.11, 7.66, 0.19], [6.23, 5.72, 2.59], [8.91, 4.43, 7.22], [8.25, 7.83, 5.07], [8.34, 10.29, 3.91], [6.34, 8.86, 1.61], [2.39, 9.46, 8.17], [10.59, 6.48, 6.08], [4.81, 6.5, 7.85], [1.79, 8.46, 1.51], [7.64, 10.31, 6.57], [3.38, 3.12, 1.08], [9.65, 1.84, 10.71], [5.87, 10.23, 4.32], [1.52, 1.29, 8.79]]}}, "density": {"method": "The volume that VASP's r²SCAN+rVV10 gave after the learned potential's quench.", "known_error": "It was 4% from the measured density (root mean square) in 45 oxide glasses and dense films.", "g_per_cm3": 5.6}, "thermal_conductivity": {"method": "Calculated by the harmonic theory of Allen and Feldman, in r²SCAN+rVV10 without spin, by our plane-wave PAW DFT code. That relaxed the cell's atoms again at its volume, to 0.003 eV/Å, and found its force constants by perturbation theory, at 500 eV and Γ. They were interpolated to 4×4×4 wavevectors, with the long-ranged forces of the Born charges. A mode's diffusivity sums its couplings to the others by the heat flux, and we gave that sum's delta function a Gaussian's standard deviation of 1.2 meV, which is four spacings of the lower half of the modes. The modes have Bose–Einstein statistics, and the structure is frozen at every temperature. Anharmonicity, the long free paths of sound waves, any electrons' heat and a film's interfaces are left out.", "known_error": "It usually reads low, and it failed its check on films. For about 55 bulk oxide glasses at room temperature, it gave a median 0.8 of the measured value, and 0.65 to 1.1 for eight in ten. About a quarter of those were measured as diffusivities, which we multiplied by our own heat capacities. For 19 oxide and nitride films the median was 0.8 too, but that range was 0.5 to 1.6, and it predicted the changes between one laboratory's films no better than assuming none. In–Zn and In–Ga–Zn oxides read 0.45 to 0.75, and no oxide of Hf or Zr could be checked. Other temperatures are nearly unchecked, and the cold values can be much lower still, as Si₃N₄'s was at 100 K.", "at_300_k_w_per_m_k": 0.793, "along_x_y_and_z_at_300_k_w_per_m_k": [0.741, 0.801, 0.837], "by_temperature_w_per_m_k": {"100 K": 0.398, "150 K": 0.548, "200 K": 0.658, "250 K": 0.737, "300 K": 0.793, "400 K": 0.863, "500 K": 0.903, "600 K": 0.926}}, "dielectric_response": {"method": "Perturbation theory in r²SCAN+rVV10 by our DFT code, on a shifted 2×2×2 mesh, with the ions' part from the harmonic modes at Γ. One soft mode can dominate that part in a cell.", "known_error": "These weren't themselves checked against measurements. In 356 oxide cells both constants were a median 2% above those of a method in VASP, whose static constant erred by about 25% against measured oxides. That one was 1.6 to 1.8 times too high for five of nine films with much La or Zr, and only 0.4 to 0.6 of the four highest measured constants, those of Nb₂O₅, SrTa₂O₆, LaLuO₃ and a bismuth borate.", "electronic_dielectric_constant": 3.8, "static_dielectric_constant": 13.5, "mean_born_charges_e": {"Al": 2.82, "In": 3.2, "O": -2.04}}, "run_times": ["r²SCAN+rVV10 relaxation, perturbation theory with a field and Allen–Feldman sums in our DFT code (100 atoms): 416 s on 16 vCPUs (AMD EPYC)."]}